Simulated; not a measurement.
{"formula": "ZnNiSi2O6", "space_group": "C2/c", "property": "band gap", "method": {"name": "HSE06, without phonons or spin–orbit coupling", "program": "dft", "known_error": "In our tests on 44 magnetic insulators of 3d metals, HSE06 missed the measured gap, mostly an edge of absorption, by 0.7 eV on average, and was usually too wide."}, "notes": ["Whether the gap is direct is judged in the zone of the magnetic cell, which is twice as large as the crystal's primitive cell and folds its bands.", "Excitations within a partly filled d shell can absorb light far below this gap.", "The remaining notes are on the crystal's structure and ground state.", "r²SCAN+U can choose the wrong magnetic order, or give one to a crystal that really has none."], "structure": {"cell": {"a": 9.667, "b": 9.022, "c": 5.269, "beta": 110.45}, "sites": [["Zn", "4e", 0, 0.239, 0.25], ["Ni", "4e", 0, 0.9031, 0.25], ["Si", "8f", 0.1967, 0.4141, 0.7352], ["O", "8f", 0.1204, 0.2562, 0.6277], ["O", "8f", 0.1231, 0.0835, 0.1491], ["O", "8f", 0.1421, 0.4715, 0.9782]], "relaxed_in": "r²SCAN+U (U = 2.4 eV on Ni)", "starting_structure": "a calculated one from the Materials Project"}, "values": {"band_gap_eV": 5.29, "gap_type": "direct", "least_direct_gap_eV": 5.29, "sizes_of_the_largest_moments_within_atomic_spheres_μB": {"Ni": 1.73}}, "ground_state": {"method": "r²SCAN+U", "program": "dft", "energy_above_hull_meV_per_atom": 11, "band_gap_eV": 4.16, "magnetic_order": "antiferromagnetic"}, "run_times": {"this_property": ["HSE06 single point with band energies (40 atoms, 12 k-points, bands at 9 k-points, spin-polarised): 81 s on 16 vCPUs (AMD EPYC)."]}}